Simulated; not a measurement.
{"formula": "Tl3Y2ScTe6", "space_group": "C2/m", "property": "spin–orbit splittings at the band edges", "method": {"name": "r²SCAN with spin–orbit coupling", "program": "dft", "known_error": "In our tests on 11 semiconductors with no atom heavier than tellurium, r²SCAN's split-off energies were typically 5% under the measured ones (in Carrier and Wei, arXiv:cond-mat/0403409), while its gaps are usually too narrow, and its spin splittings have had only one test against measurement (Sakano et al., arXiv:1205.3005)."}, "notes": ["The bands, and so the gap, were made self-consistent with spin–orbit coupling, with no atom moved.", "The crystal has an inversion, which with time reversal keeps every level twofold, so no band's spins are split.", "Coordinates of k are in the reciprocal axes of the conventional cell.", "The remaining notes are on the crystal's structure and ground state.", "Without spin–orbit coupling, a narrow gap in r²SCAN+rVV10 of a compound of Sb, Te, Hg or Tl can be too wide as well as too narrow.", "With spin–orbit coupling a gap in r²SCAN+rVV10 is usually too narrow, so it needn't be nearer the real one than the gap without."], "caution": "Some of these results are doubtful; see the notes after them.", "structure": {"cell": {"a": 7.544, "b": 13.057, "c": 8.451, "beta": 107.3}, "sites": [["Tl", "2a", 0, 0, 0], ["Tl", "4g", 0, 0.3286, 0], ["Y", "4h", 0, 0.166, 0.5], ["Sc", "2d", 0, 0.5, 0.5], ["Te", "4i", 0.2499, 0, 0.7148], ["Te", "8j", 0.2309, 0.3392, 0.7106]], "relaxed_in": "r²SCAN+rVV10", "starting_structure": "a calculated one from the Alexandria database"}, "values": {"r²SCAN_gap_without_the_coupling_eV": 0.59, "r²SCAN_gap_with_the_coupling_eV": 0.47, "valence_top_at": "zone-boundary point k = (0, 0, 0.5)", "conduction_bottom_at": "near k = (0.53, 0.42, −0.42)", "valence_spin_splitting_meV": 0, "valence_spin_splitting_coefficient_α_eV_Å": 0, "conduction_spin_splitting_meV": 0, "conduction_spin_splitting_coefficient_α_eV_Å": 0}, "ground_state": {"method": "r²SCAN+rVV10", "program": "dft", "energy_above_hull_meV_per_atom": 5, "magnetic_order": "none"}, "notes_on_the_results": {"notes": ["In so narrow a gap the coupling may have inverted the bands, which this calculation doesn't check.", "Without the coupling, the valence edge at the zone-boundary point k = (0, 0, 0.5) has three levels within 1.01 eV. With it, the second pair of levels there lies 838 meV lower than the first, and the third 1.55 eV lower. The closest fit to one threefold level has a split-off energy of 885 meV. That doesn't count as a value, since levels so far apart may be unrelated, and fit by chance.", "Without the coupling, the conduction edge isn't a threefold level that lies clear of the other bands, so it gets no split-off energy."]}, "run_times": {"this_property": ["r²SCAN single point, 2 runs (12 atoms): 24 s (3×3×3 k-mesh) and 35 s (100 k-points) on 4 vCPUs (Intel Xeon).", "r²SCAN single point with band energies, 3 runs (12 atoms, 63 k-points): from 11 s (bands at 27 k-points) to 13 s (bands at 50 k-points) on 16 vCPUs, summing to 37 s.", "r²SCAN+SOC single point with band energies (12 atoms, 36 k-points, with a search for the band edges over many further k-points): 26 s on 16 vCPUs (Intel Xeon).", "Together these used 21 vCPU-minutes."]}}